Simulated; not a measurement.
{"formula": "CH2CoO3", "space_group": "R-3", "property": "electric field gradients and quadrupole couplings", "method": {"name": "r²SCAN+U+rVV10 (U = 2.3 eV on Co)", "program": "dft", "known_error": "In our tests on 74 crystals, none a known magnet or with a U, 83 quadrupole couplings lay typically 10% from the measured ones, but small ones can be far off, and in four salts with nearly degenerate d orbitals Fe's Mössbauer splittings were mostly 1.6 to 3 times too large."}, "notes": ["The gradients are for atoms at rest. Vzz is the tensor's principal value of largest size. A coupling is the size of eQVzz/h, for the isotope's tabulated quadrupole moment Q (Stone, IAEA, INDC(NDS)-0833, 2021). A site's number counts its element's sites in the structure's order.", "The gradients are those of the magnetic state, whose order, uneven filling of the orbitals or slight distortion can give a site a gradient or an asymmetry that the structure's symmetry forbids. Where it makes a site's atoms differ, the largest is given. An NQR line leaves out the hyperfine field of that order, which would split it.", "Our tests had no ²H. Where water or a CH₃, NH₃ or NH₄ group turns, a measured coupling is an average, and can be far smaller.", "The remaining notes are on the crystal's structure and ground state.", "In our tests on oxides, the gap in r²SCAN with a U missed measured ones by 0.5 eV on average, and was about as often too wide as too narrow.", "r²SCAN+U+rVV10 can choose the wrong magnetic order, or give one to a crystal that really has none."], "caution": "The crystal's structure or ground state is in some doubt; see the notes after the results.", "values": {"sites": {"Co": {"Vzz_1e21_V_per_m2": 10.7, "asymmetry": 0.27, "isotope": "59Co", "quadrupole_coupling_size_MHz": 108, "highest_NQR_line_MHz": 23.0}, "H1": {"Vzz_1e21_V_per_m2": 2.49, "asymmetry": 0.04, "isotope": "2H", "quadrupole_coupling_size_MHz": 0.172, "highest_NQR_line_MHz": 0.131}, "H2": {"Vzz_1e21_V_per_m2": 3.93, "asymmetry": 0.03, "isotope": "2H", "quadrupole_coupling_size_MHz": 0.272, "highest_NQR_line_MHz": 0.206}, "C": {"Vzz_1e21_V_per_m2": 4.09, "asymmetry": 0.52}, "O1": {"Vzz_1e21_V_per_m2": -12.0, "asymmetry": 0.47, "isotope": "17O", "quadrupole_coupling_size_MHz": 7.44, "highest_NQR_line_MHz": 2.15}, "O2": {"Vzz_1e21_V_per_m2": 10.3, "asymmetry": 0.28, "isotope": "17O", "quadrupole_coupling_size_MHz": 6.37, "highest_NQR_line_MHz": 1.88}, "O3": {"Vzz_1e21_V_per_m2": -11.3, "asymmetry": 0.8, "isotope": "17O", "quadrupole_coupling_size_MHz": 7.02, "highest_NQR_line_MHz": 1.92}}}, "structure": {"cell": {"a": 11.57, "c": 11.535}, "sites": [["Co", "18f", 0.0579, 0.2121, 0.4127], ["H", "18f", 0.0763, 0.8775, 0.8359], ["H", "18f", 0.0643, 0.2518, 0.6401], ["C", "18f", 0.0045, 0.2276, 0.1589], ["O", "18f", 0.0007, 0.298, 0.0787], ["O", "18f", 0.0484, 0.1761, 0.5924], ["O", "18f", 0.0673, 0.4946, 0.903]], "relaxed_in": "r²SCAN+U+rVV10 (U = 2.3 eV on Co)", "starting_structure": "a measured one from the Crystallography Open Database"}, "ground_state": {"method": "r²SCAN+U+rVV10", "program": "dft", "energy_above_hull_meV_per_atom": 87, "magnetic_order": "ferrimagnetic", "kind_of_order_is_decided_in_this_method": false}, "notes_on_the_results": {"notes": ["By Löwdin's projections, Co's d orbitals hold 7.23 electrons, and dxy + dx²−y² − (dxz + dyz)/2 − dz² is +0.36, with z along the axis of Vzz. These counts move charge from anions to cations, so they compare only between sites with like neighbours, and to about 0.03 electron. A positive imbalance makes Vzz more positive, but uneven p orbitals, which aren't counted, often outweigh it.", "The remaining notes are on the crystal's structure and ground state.", "The lowest calculated mixture of competing phases rests on the fitted energy of Co, with which that metal's compounds are usually off by 0.1 eV for each of its atoms, and seldom by over 0.3. Alloys and other metal-rich compounds of Co are left out in r²SCAN+U+rVV10, and one of them might lower the mixture.", "The magnetic order is undecided, since the lowest states are too close to rank with confidence.", "The electrons with a U may settle in several states, and this is the lowest that a search found in this cell."]}, "run_times": {"this_property": ["r²SCAN+U+rVV10 single point with electric field gradients (42 atoms, 100 k-points, spin-polarised): 3.1 min on 16 vCPUs (AMD EPYC).", "r²SCAN+U+rVV10 single point (42 atoms, 100 k-points, spin-polarised): 3.5 min on 16 vCPUs (AMD EPYC).", "Together these used 1.8 vCPU-hours."]}}